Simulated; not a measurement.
{"formula": "Nb5CrRu10B4", "space_group": "P4/m", "property": "Mössbauer parameters", "of": {"nucleus": "99Ru"}, "method": {"name": "r²SCAN", "program": "dft", "known_error": "In our tests its isomer shifts missed 11 measured ones by 0.06 mm/s on average, of a range of 1.9."}, "notes": ["The parameters are for atoms at rest. Velocities are for the γ ray of 89.4 keV. The coupling is eQVzz, for the excited level's tabulated quadrupole moment Q of +231 mb (Stone, IAEA, INDC(NDS)-0833, 2021). A site's number counts its element's sites in the structure's order.", "The hyperfine field rests on the calculated magnetic order, leaves out its orbital and dipolar parts, which can be as large, and isn't given as a value. In our tests on two oxides, with parallel spins, it was 0.9 and 2.9 times the measured one.", "The isomer shift is against Ru metal, from the density at the nucleus by a straight line that is fitted to the measured shifts of 11 sites. Four of those are complex ions, which we calculated in salts of our own choice. We haven't compared this nucleus's calculated couplings with measured ones.", "The gradients are those of the magnetic state, whose order, uneven filling of the orbitals or slight distortion can give a site a gradient or an asymmetry that the structure's symmetry forbids.", "Where the asymmetry is near 1, the signs and Vzz's axis say little.", "The remaining notes are on the crystal's structure and ground state.", "r²SCAN can give a metal moments that are too large, or that the real one lacks, and can choose the wrong order."], "caution": "The crystal's structure or ground state is in some doubt; see the notes after the results.", "structure": {"cell": {"a": 9.34, "c": 2.982}, "sites": [["Nb", "1a", 0, 0, 0], ["Nb", "4j", 0.1795, 0.3258, 0], ["Cr", "1c", 0.5, 0.5, 0], ["Ru", "2f", 0, 0.5, 0.5], ["Ru", "4k", 0.0725, 0.7808, 0.5], ["Ru", "4k", 0.2854, 0.5691, 0.5], ["B", "4j", 0.1262, 0.6188, 0]], "relaxed_in": "r²SCAN", "starting_structure": "a calculated one from the Materials Project"}, "values": {"sites": {"Ru1": {"isomer_shift_mm_per_s": -0.09, "quadrupole_coupling_mm_per_s": 0.46, "Vzz_1e21_V_per_m2": 5.9, "asymmetry": 0.86, "Vzz_axis": "along c", "contact_hyperfine_field_T": null}, "Ru2": {"isomer_shift_mm_per_s": -0.1, "quadrupole_coupling_mm_per_s": -0.23, "Vzz_1e21_V_per_m2": -2.95, "asymmetry": 0.18, "Vzz_axis": "at right angles to c", "contact_hyperfine_field_T": null}, "Ru3": {"isomer_shift_mm_per_s": -0.1, "quadrupole_coupling_mm_per_s": -0.16, "Vzz_1e21_V_per_m2": -2.09, "asymmetry": 0.11, "Vzz_axis": "at right angles to c", "contact_hyperfine_field_T": null}}, "mean_isomer_shift_mm_per_s": -0.1}, "ground_state": {"method": "r²SCAN", "program": "dft", "energy_above_hull_meV_per_atom": 0, "magnetic_order": "antiferromagnetic", "kind_of_order_is_decided_in_this_method": false}, "notes_on_the_results": {"notes": ["At Ru1 the calculation gives a contact hyperfine field of zero.", "At Ru2 the calculation gives a contact hyperfine field of size 0.3 T.", "At Ru3 the calculation gives a contact hyperfine field of size 1.9 T.", "By Löwdin's projections, Ru1's d orbitals hold 7.21 electrons, and dxy + dx²−y² − (dxz + dyz)/2 − dz² is +0.07, with z along the axis of Vzz; Ru2's d orbitals hold 7.25 electrons, and dxy + dx²−y² − (dxz + dyz)/2 − dz² is −0.12, with z along the axis of Vzz; Ru3's d orbitals hold 7.26 electrons, and dxy + dx²−y² − (dxz + dyz)/2 − dz² is −0.03, with z along the axis of Vzz. These counts move charge from anions to cations, so they compare only between sites with like neighbours, and to about 0.03 electron. A positive imbalance makes Vzz more positive, but uneven p orbitals, which aren't counted, often outweigh it.", "The remaining notes are on the crystal's structure and ground state.", "The magnetic order is undecided, since the lowest states are too close to rank with confidence."]}, "run_times": {"this_property": ["r²SCAN single point with electric field gradients, 2 runs (40 atoms, spin-polarised): 43 s (112 k-points) and 96 s (198 k-points) on 16 vCPUs (AMD EPYC).", "r²SCAN single point (40 atoms, 176 k-points, spin-polarised): 1.7 min on 16 vCPUs (AMD EPYC).", "Together these used 65 vCPU-minutes."]}}